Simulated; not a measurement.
{"series": "Al(CH3)Br* → AlBr* + CH3*, on the clean faces of conductors", "what_changes": "the face", "about": "These values are gathered from the members' own records, and the series may have further members that aren't given here. A pair of members is compared in the methods that have both. The methods disagree on it if two put it in opposite orders, each by more than any stated margin, and it's otherwise too close to tell if one is within that margin. Signs are counted likewise. A percentage is null where the mean size is within the margin. Agreement between methods doesn't show that they're right.", "quantities": [{"quantity": "the reaction's energy, in eV", "methods_and_checks": ["Plane-wave PAW DFT. rev-vdW-DF2 made the structures and vibrations, from starts that learned potentials proposed, and r²SCAN+rVV10, optB88-vdW and RPBE are single points on those structures. optB88-vdW is close kin to rev-vdW-DF2, so their agreement shows little, and RPBE has no dispersion, so it binds large fragments too weakly. A star marks what is adsorbed. Each fragment is alone in its cell on a clean face, where a film that grows is crowded and rough. Energies are electronic, with no zero-point energy unless they say so. Against 9 binding energies of H, O and small molecules on Ru, Rh and Ir, derived from measurements, the mean absolute error was 0.33 eV (29% of the mean size) in rev-vdW-DF2, 0.49 (43%) in r²SCAN+rVV10, 0.33 (29%) in optB88-vdW and 0.29 (25%) in RPBE. In rev-vdW-DF2, all of them were too strong. RPBE's error is mostly that of NH₃ and two alkanes, which it binds too weakly or not at all. In rev-vdW-DF2, 7 differences between them of over 0.2 eV (0.61 on average) were 25% off, and 100% had the right sign. So rev-vdW-DF2 missed our pass mark (0.2 eV and 25%, with differences under 50% off and 85% right in sign). Trends between faces are barely tested. No measured case had a halogen, a precursor or a large ligand, or was on Mo or a compound. In all 26 whole reactions that were checked against tabulated enthalpies (of metal halides, carbonyls and RuO₄), all four methods put the way from the gaseous precursor to the film too far uphill, by a mean 1.6 to 1.9 eV a molecule (47% to 57% of the mean size). Their spread doesn't show this error, and how it's shared among the steps is unknown."], "members": [{"member": "Al₃Sc(111)", "rev-vdW-DF2": 0.38, "r²SCAN+rVV10": 0.28, "optB88-vdW": 0.41, "RPBE": 0.36}, {"member": "Al₃Ta(110)", "note": "AlBr* moves an atom of the slab by 0.83 Å, so it doesn't simply lie on the face as that was cut.", "rev-vdW-DF2": 0.65, "r²SCAN+rVV10": 0.84, "optB88-vdW": 0.61, "RPBE": 0.63}, {"member": "Al₃Ti(110)", "rev-vdW-DF2": 0.51, "r²SCAN+rVV10": 0.56, "optB88-vdW": 0.49, "RPBE": 0.4}, {"member": "D0₂₃-ZrAl₃(110)", "r²SCAN+rVV10": 0.41, "optB88-vdW": 0.42, "RPBE": 0.32}, {"member": "Mo(110)", "note": "Al(CH3)Br* is 0.84 eV higher in rev-vdW-DF2 in the lowest pose found with no bond past the usual limit.", "rev-vdW-DF2": 0.12, "r²SCAN+rVV10": 0.09, "optB88-vdW": 0.15, "RPBE": 0.08}, {"member": "Mo(111)", "rev-vdW-DF2": -0.06, "r²SCAN+rVV10": -0.08, "optB88-vdW": -0.05, "RPBE": 0.0}, {"member": "Mo(321)", "rev-vdW-DF2": -0.9, "r²SCAN+rVV10": -0.94, "optB88-vdW": -0.9, "RPBE": -0.94}, {"member": "W(110)", "rev-vdW-DF2": -0.06, "r²SCAN+rVV10": -0.14, "optB88-vdW": -0.01, "RPBE": -0.1}, {"member": "γ-TiAl(110)", "rev-vdW-DF2": 0.38, "r²SCAN+rVV10": 0.42, "optB88-vdW": 0.36, "RPBE": 0.29}]}, {"quantity": "the barrier, as the rise from the reactants to the highest of them, the top and the products, in eV", "methods_and_checks": ["Plane-wave PAW DFT. rev-vdW-DF2 made the structures and vibrations, from starts that learned potentials proposed, and r²SCAN+rVV10, optB88-vdW and RPBE are single points on those structures. optB88-vdW is close kin to rev-vdW-DF2, so their agreement shows little, and RPBE has no dispersion, so it binds large fragments too weakly. A star marks what is adsorbed. Each fragment is alone in its cell on a clean face, where a film that grows is crowded and rough. Energies are electronic, with no zero-point energy unless they say so. Against 15 barriers of small molecules on Ru, Rh, Ir and NiAl, derived from measurements (three are those of functionals that match molecular beams, one of them RPBE), the mean absolute error was 0.41 eV (46% of the mean size) in rev-vdW-DF2, 0.50 (55%) in r²SCAN+rVV10, 0.35 (39%) in optB88-vdW and 0.16 (18%) in RPBE. On average rev-vdW-DF2 put the 7 from the gas 0.56 eV (77%) too low, the 5 splittings on the surface 0.29 eV (31%) too low and the 3 recombinations 0.28 eV (22%) too high. In rev-vdW-DF2, 29 differences between them of over 0.2 eV (0.87 on average) were 58% off, and 86% had the right sign. So rev-vdW-DF2 missed our pass mark (0.2 eV and 25%, with differences under 50% off and 85% right in sign). RPBE met it. Trends between faces are barely tested. No measured case had a halogen, a precursor or a large ligand, or was on Mo or a silicide. In all 26 whole reactions that were checked against tabulated enthalpies (of metal halides, carbonyls and RuO₄), all four methods put the way from the gaseous precursor to the film too far uphill, by a mean 1.6 to 1.9 eV a molecule (47% to 57% of the mean size). Their spread doesn't show this error, and how it's shared among the steps is unknown."], "members": [{"member": "Al₃Sc(111)", "rev-vdW-DF2": 1.15, "r²SCAN+rVV10": 1.16, "optB88-vdW": 1.18, "RPBE": 1.2}, {"member": "Al₃Ta(110)", "note": "AlBr* moves an atom of the slab by 0.83 Å, so it doesn't simply lie on the face as that was cut. On a rigid slab the saddle has no imaginary mode, so its lowest one is left out of the rates.", "rev-vdW-DF2": 0.74, "r²SCAN+rVV10": 0.84, "optB88-vdW": 0.72, "RPBE": 0.63}, {"member": "Al₃Ti(110)", "rev-vdW-DF2": 0.51, "r²SCAN+rVV10": 0.56, "optB88-vdW": 0.49, "RPBE": 0.46}, {"member": "D0₂₃-ZrAl₃(110)", "RPBE": 0.44}, {"member": "Mo(110)", "note": "On the lowest proposed path DFT found no saddle, and its start relaxed straight to the products. Al(CH3)Br* is 0.84 eV higher in rev-vdW-DF2 in the lowest pose found with no bond past the usual limit. ", "rev-vdW-DF2": 0.8, "r²SCAN+rVV10": 0.77, "optB88-vdW": 0.86, "RPBE": 0.81}, {"member": "Mo(111)", "rev-vdW-DF2": 0.41, "r²SCAN+rVV10": 0.5, "optB88-vdW": 0.37, "RPBE": 0.34}, {"member": "Mo(321)", "note": "Further bonds part past its top.", "rev-vdW-DF2": 0.06, "r²SCAN+rVV10": 0.1, "optB88-vdW": 0.06, "RPBE": 0.05}, {"member": "W(110)", "note": "On the lowest proposed path DFT found no saddle, and its start relaxed straight to the products. ", "r²SCAN+rVV10": 0.44, "optB88-vdW": 0.44, "RPBE": 0.4}, {"member": "γ-TiAl(110)", "rev-vdW-DF2": 0.41, "r²SCAN+rVV10": 0.42, "optB88-vdW": 0.41}]}]}